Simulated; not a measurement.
{"series": "A metal's adatom takes a ligand from the terrace and desorbs (the element that it takes: F; the atoms of that element that it already has: 1; its other ligands, which are O atoms: 0; the atoms of that element on the cell's terrace: 9)", "what_changes": "the metal and its face", "about": "These values are gathered from the members' own records, and the series may have further members that aren't given here. A pair of members is compared in the methods that have both. The methods disagree on it if two put it in opposite orders, each by more than any stated margin, and it's otherwise too close to tell if one is within that margin. Signs are counted likewise. A percentage is null where the mean size is within the margin. Agreement between methods doesn't show that they're right.", "quantities": [{"quantity": "the barrier to the ligand's uptake, from the lowest earlier minimum, in eV", "methods_and_checks": [{"for": ["Al on Al(111)", "Al on RuAl(110)", "Au on Au(111)", "Cu on Cu(100)", "Ni on NiAl(110)"], "about": "Plane-wave PAW DFT on slabs in the DFT code, with no zero-point terms. A learned potential proposed the structures, r²SCAN+rVV10 converged them, and any other method is a single point on those. This sort of step hasn't been checked against measurements. In a related check of 14 measured bonds of H, O, Cl and I atoms to metals, r²SCAN+rVV10 overbound by a mean 12% (28% in the four with a halogen), where RPBE erred by 5%. RPBE has no dispersion term, so can put a state that dispersion binds, as it does a large adsorbed molecule, far too high. The methods' agreement is therefore also counted without it. Each member's path starts from just one arrangement. So a difference of several tenths of an eV, or as much as a barrier itself, may only reflect the side from which the ligand comes, or a missed path."}, {"for": ["Co on Co(0001)", "Rh on Rh(111)", "Ti on Ti(0001)"], "about": "Plane-wave PAW DFT on slabs in the DFT code, with no zero-point terms. A learned potential proposed the structures, r²SCAN+rVV10 converged them, and any other method is a single point on those. This sort of step hasn't been checked against measurements. In a related check of 14 measured bonds of H, O, Cl and I atoms to metals, r²SCAN+rVV10 overbound by a mean 12% (28% in the four with a halogen), where RPBE erred by 5%. The methods' agreement is therefore also counted without them. Each member's path starts from just one arrangement. So a difference of several tenths of an eV, or as much as a barrier itself, may only reflect the side from which the ligand comes, or a missed path."}], "agreement": {"margin": 0.03, "rev-vdW-DF2 against r²SCAN+rVV10": {"on_each_pair's_order": {"agree": 9, "disagree": 0, "too_close_to_tell": 1}, "mean_difference": -0.082, "mean_absolute_difference_as_percent_of_the_mean_size": 41.0}, "RPBE against r²SCAN+rVV10": {"on_each_pair's_order": {"agree": 9, "disagree": 0, "too_close_to_tell": 1}, "mean_difference": -0.092, "mean_absolute_difference_as_percent_of_the_mean_size": 49.5}}}, {"quantity": "the reaction energy of the ligand's uptake, to the lowest adsorbed product found, in eV"}, {"quantity": "the desorption energy of the lowest adsorbed product found, in eV"}, {"quantity": "the reaction energy, to the product in the gas, in eV"}]}